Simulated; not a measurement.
{"formula": "Rb3PaU2O9", "space_group": "P-3m1", "property": "effective masses", "method": {"name": "r²SCAN without spin–orbit coupling or phonons, as the bare bands' conductivity masses, averaged over each edge's carriers at 300 K", "program": "The DFT code and BoltzTraP2 26.3.1"}, "notes": ["A carrier's mass is the harmonic mean over directions.", "The distance to the next band is the least at one k-point, among the states within 0.1 eV of the edge.", "The moments are held in their order, which a real crystal may have lost at 300 K. Another order, even of nearly the same energy, can halve or double a heavy mass.", "Values are capped at 50 mₑ. A heavier mass is only rough, and the interpolation's noise can make it far too light.", "In reality an actinide's 5f bands are much changed by spin–orbit coupling and by correlation, which are left out, so the figures for any edge that is made of them are only a rough guide.", "The remaining notes are on the crystal's structure and ground state.", "Few compounds of Pa have been made, so a missing competing phase is likelier than usual.", "A partly filled 5f shell has several states in r²SCAN, and a calculation can end in one that is up to 0.1 eV per atom above the lowest, with another gap and another ranking of the magnetic orders.", "The ground state's moments on uranium are the spins alone, without the orbital moments that spin–orbit coupling brings. The real moments on uranium, and their order, may be quite different, or they may vanish.", "r²SCAN puts the filled 5f levels of uranium too high and the empty ones too low, so the real gap may be much wider than r²SCAN's, as it was by 1.5 to 2 eV in our tests of three dioxides.", "With spin–orbit coupling a gap in r²SCAN is usually too narrow, so it needn't be nearer the real one than the gap without.", "r²SCAN can choose the wrong magnetic order, or give one to a crystal that really has none."], "caution": "Some of these results are doubtful; see the notes after them.", "values": {"electron_mass_mₑ": 5.7, "electron_masses_by_direction_mₑ": {"in the ab plane": 5.3, "along c": 6.6}, "electron_density_of_states_mass_mₑ": 17, "effective_density_of_conduction_states_at_300_K_per_cm3": 1.7e+21, "conduction_bottom_at": "A", "distance_to_the_next_conduction_band_of_its_spin_eV": 0.0, "hole_mass_mₑ": "over 50", "hole_masses_by_direction_mₑ": {"in the ab plane": "over 50", "along c": "over 50"}, "hole_density_of_states_mass_mₑ": 37, "effective_density_of_valence_states_at_300_K_per_cm3": 5.7e+21, "valence_top_at": "K", "distance_to_the_next_valence_band_of_its_spin_eV": 1.59}, "structure": {"cell": {"a": 6.149, "c": 7.532}, "sites": [["Rb", "1a", 0, 0, 0], ["Rb", "2d", "1/3", "2/3", 0.3323], ["Pa", "1b", 0, 0, 0.5], ["U", "2d", "1/3", "2/3", 0.8346], ["O", "3e", 0.5, 0, 0], ["O", "6i", 0.1676, 0.8324, 0.668]], "relaxed_in": "r²SCAN", "starting_structure": "a calculated one from the Alexandria database"}, "ground_state": {"method": "r²SCAN", "program": "dft", "energy_above_hull_meV_per_atom": 0, "magnetic_order": "antiferromagnetic"}, "notes_on_the_results": {"notes": ["Two bands of one spin meet at the conduction bottom, to within 5 meV.", "Holes, whose edge lies at K: 1600 mₑ in the ab plane and 190 along c, with a harmonic mean of 460. Their density-of-states mass, with all bands and valleys, is 37.0 mₑ. At the edge's own wavevector, the next band of its spin lies 2.23 eV lower. Among the states within 0.1 eV of the edge, that vertical distance falls to about 1.59 eV.", "The gap of these bands, 1.76 eV, is well under HSE06's, 3.88, so their edges may be other states than the real ones, or have other shapes."], "on_the_method": {"known_error": "We have no test on magnets or on bands as narrow as its electrons' and holes', whose masses depend strongly on the functional, and whose real carriers often hop as small polarons."}}, "run_times": {"this_property": ["r²SCAN single point with band energies, 5 runs (15 atoms, 144 k-points, spin-polarised): from 25 s (bands at 38 k-points) to 1.7 min (bands at 320 k-points) on 16 vCPUs (Intel Xeon), summing to 5.3 min.", "BoltzTraP2, band interpolation and Boltzmann transport (15 atoms, 22 bands, 488 irreducible k-points): 10 s on 4 vCPUs (Intel Xeon).", "Together these used 85 vCPU-minutes."]}}